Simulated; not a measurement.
{"formula": "Fe2Ni6Cu", "space_group": "C2/m", "property": "Bader charges", "method": {"name": "r²SCAN, with Bader's analysis of the density", "program": "our DFT code", "known_error": "In our tests on over 100 crystals, our DFT code's and VASP's mean charges of an element differed by 0.01 e in the median, and by about 0.3 e at most, in perchlorates, where our DFT code's match a calculation with all the electrons."}, "notes": ["Sites are numbered by element in the order of the structure's list, and are given only where an element's atoms differ by 0.05 e or more.", "A Bader charge is not an oxidation state: in a salt it's usually smaller, and in an alloy it also counts how the atoms share the space.", "Our own script averages the atoms' charges, and gives any maximum of the density on a bond between two like atoms of a non-metal or metalloid to those atoms.", "Electrons between the atoms, as in an electride, count as an atom's unless the density has a maximum there.", "The remaining notes are on the crystal's structure and ground state.", "r²SCAN puts the magnetic metals Cr, Fe and Co too low in energy beside many of their compounds, so one that has been made can seem unstable, most of all where that element is among its competing phases.", "r²SCAN can give a metal moments that are too large, or that the real one lacks, and can choose the wrong order."], "structure": {"cell": {"a": 7.775, "b": 3.554, "c": 7.429, "beta": 107.12}, "sites": [["Fe", "4i", 0.3277, 0, 0.7752], ["Ni", "4i", 0.0028, 0, 0.3366], ["Ni", "4i", 0.3351, 0, 0.4468], ["Ni", "4i", 0.3356, 0, 0.1127], ["Cu", "2a", 0, 0, 0]], "relaxed_in": "r²SCAN", "starting_structure": "a calculated one from the Alexandria database"}, "values": {"mean_charges_e": {"Fe": 0.49, "Ni": -0.15, "Cu": -0.09}, "charges_of_unlike_sites_e": {"Ni1": -0.14, "Ni2": -0.13, "Ni3": -0.18}, "mean_basin_volumes_Å3": {"Fe": 10.3, "Ni": 11.1, "Cu": 11.0}}, "ground_state": {"method": "r²SCAN", "program": "our DFT code", "energy_above_hull_meV_per_atom": 60, "magnetic_order": "ferromagnetic"}, "run_times": {"this_property": ["Our DFT code, r²SCAN single point with Bader charges (9 atoms, 960 k-points, spin-polarised): 69 s on 16 vCPUs (AMD EPYC)."]}}